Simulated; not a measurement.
{"formula": "K6TiF12", "space_group": "R-3", "property": "relaxed structure and formation energy", "method": {"name": "r²SCAN", "program": "dft", "known_error": "On oxides and halides in our tests, it missed measured formation enthalpies by 0.07 eV per atom and volumes by 1% on average. Its competing phases and elements may have used any of our builds. Put on one zero, their energies agreed within 0.13 meV per atom in nine of ten, but about one magnetic run in fifty ended in another state."}, "notes": ["A learned potential took the relaxation's first steps, and DFT finished it. No distortion of lower symmetry was looked for, except any that an order of spins or orbitals brings, so the crystal may be unstable against one.", "The hull is built from a list of measured and predicted phases of these elements, in the same method. Most of those were relaxed by a learned potential and then loosely by DFT, which in a few left the potential's cell as it was.", "In our tests the cohesive energies of 22 transition metals missed by 0.4 eV per atom on average, and a compound carries its elements' errors in proportion.", "The states at the Fermi level are averaged over about 0.1 eV.", "A label such as F1 counts that element's sites, in the structure's order.", "The formation energy is relative to bcc K, ω-Ti (lower in r²SCAN than its usual form) and F₂ molecules.", "Our list of phases has no other structure of this formula, so none was compared.", "r²SCAN can give a metal moments that are too large, or that the real one lacks, and can choose the wrong order."], "caution": "Some of these results are doubtful; see the notes after them.", "structure": {"cell": {"a": 10.896, "c": 10.353}, "sites": [["K", "18f", 0.069, 0.4771, 0.3199], ["Ti", "3a", 0, 0, 0], ["F", "18f", 0.0438, 0.1596, 0.8982], ["F", "18f", 0.0731, 0.2536, 0.3991]], "relaxed_in": "r²SCAN", "before_relaxation": {"source": "a calculated one from the Alexandria database", "space_group": "R-3", "cell": {"a": 11.107, "c": 10.535}, "sites": [["K", "18f", 0.0717, 0.4769, 0.3207], ["Ti", "3a", 0, 0, 0], ["F", "18f", 0.0475, 0.1594, 0.8987], ["F", "18f", 0.0695, 0.2521, 0.3994]]}}, "values": {"formation_energy_eV_per_atom": -2.875, "energy_above_hull_meV_per_atom": 62, "cohesive_energy_eV_per_atom": 3.95, "band_gap_eV": 0.0, "states_at_fermi_level_per_eV_per_atom": 0.65, "unenhanced_sommerfeld_coefficient_mJ_per_K2_per_mol_of_atoms": 1.52, "density_g_per_cm3": 2.39, "volume_Å3_per_atom": 18.68, "magnetic_order": "ferromagnetic", "kind_of_order_is_decided_in_this_method": false, "net_moment_μB_per_formula_unit": 2.0, "dimensions_of_bonding": 3, "is_polar": false, "nearest_neighbours_Å": {"Ti–F": 1.88, "F–F": 2.34, "K–F": 2.56}, "neighbours": {"K": "7 F at 2.56 to 2.90 Å", "Ti": "6 F at 1.88 Å [TiF₆ octahedron]", "F1": "1 Ti at 1.88 Å and 3 K (1 at 2.73, 1 at 2.78 and 1 at 2.90 Å)", "F2": "1 F at 2.34 Å and 4 K (1 at 2.56, 2 at 2.59 and 1 at 2.63 Å)"}, "shortest_distances_of_other_pairs_Å": {"K–Ti": 3.85, "K–K": 3.86}, "lowest_mixture_of_other_formulas": [{"formula": "K2TiF6", "space_group": "P-3m1", "share_of_atoms": 0.474, "formation_energy_eV_per_atom": -3.534, "structure_is_from": "the Materials Project"}, {"formula": "KF2", "space_group": "I4/mmm", "share_of_atoms": 0.316, "formation_energy_eV_per_atom": -2.048, "structure_is_from": "our own calculations"}, {"formula": "KF", "space_group": "Fm-3m", "share_of_atoms": 0.21, "formation_energy_eV_per_atom": -2.929, "structure_is_from": "the Materials Project"}], "energy_above_that_mixture_meV_per_atom": 62}, "notes_on_the_results": {"notes": ["The magnetic order is undecided, since the lowest states are too close to rank with confidence.", "Any gap is under 0.05 eV. Its Fermi level lies less than 0.1 eV above a gap of about 1.1 eV, with 1 electron between them for every 19 atoms, and less than 0.1 eV below a gap of about 3.4 eV, with 2 holes between them for every 19 atoms. The crystal's carriers and moments are those of holes in its anions' p bands. A functional without exact exchange spreads such holes too far, and so can a hybrid on the same symmetric structure. A real crystal would probably trap them, on single anions or in bonds between two, and not be a magnetic metal."]}, "run_times": {"relaxation_and_ground_state": ["The learned potential PET-MAD, first guess at the structure, which DFT may not use (19 atoms): 12 s on 4 vCPUs (AMD EPYC).", "r²SCAN single point, 12 runs (spin-polarised): from 7 s (19 atoms, 54 k-points, light settings) to 6.3 min (38 atoms, 162 k-points) on 16 vCPUs (Intel Xeon), summing to 13 min.", "r²SCAN single point (19 atoms, 54 k-points, light settings): 13 s on 4 vCPUs (Intel Xeon).", "r²SCAN relaxation (19 atoms, 128 k-points, spin-polarised, 6 steps): 32 s on 16 vCPUs (Intel Xeon).", "r²SCAN single point, 4 runs (spin-polarised, light settings): from 20 s (38 atoms, 3×3×3 k-mesh) to 3.7 min (19 atoms, 54 k-points) on 16 vCPUs (Intel Xeon), summing to 5.2 min.", "r²SCAN single point with band energies, 2 runs (19 atoms, 324 k-points, spin-polarised): 47 s (bands at 41 k-points) and 73 s (bands at 108 k-points) on 16 vCPUs (Intel Xeon).", "Together these used 5.5 vCPU-hours."]}}